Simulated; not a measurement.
{"formula": "YGaO3", "space_group": "P6_3cm", "property": "electronic permittivity and Born charges", "method": {"name": "HSE06 perturbation theory, with the ions held, on the structure from r²SCAN", "program": "dft", "known_error": "In our tests of HSE06 on 19 crystals without moments, the electronic permittivity was typically 2% from the measured one, and at worst 35% too low."}, "notes": ["The indices and the reflectance, at normal incidence, hold well below the gap and above the vibrations, and the polarisability is by Clausius and Mossotti's relation. A single permittivity is a mean over directions, and the single index and the reflectance follow from the mean electronic permittivity. The principal indices are listed lowest first, and the birefringence is their spread.", "Tensors have x along a and y in the plane of a and b, and a Born tensor is that of the atom at its site's listed position, with a row for each direction of the field. An element's sites are numbered in the structure's order.", "The structure's stability wasn't tested in HSE06.", "The remaining notes are on the crystal's structure and ground state.", "A real form can lie above another if it is made at high pressure or temperature. DFT can also misrank two forms, as r²SCAN puts rutile above anatase, and hcp Co above bcc.", "The gap in r²SCAN is typically 20 to 30% too narrow, by our tests."], "caution": "The crystal's structure or ground state is in some doubt; see the notes after the results.", "values": {"electronic_permittivity": 3.7, "refractive_index": 1.92, "principal_refractive_indices": [1.92, 1.92, 1.926], "birefringence": 0.006, "reflectance_below_the_gap": 0.1, "electronic_polarisability_Å3_per_formula_unit": 6.94, "electronic_permittivity_tensor": [[3.69, 0, 0], [0, 3.69, 0], [0, 0, 3.71]], "born_charges_e": [{"site": "Y1", "mean": 3.66, "tensor": [[3.75, 0, 0], [0, 3.75, 0], [0, 0, 3.49]]}, {"site": "Y2", "mean": 3.7, "tensor": [[3.82, 0.09, 0], [-0.09, 3.82, 0], [0, 0, 3.44]]}, {"site": "Ga", "mean": 3.1, "tensor": [[2.92, 0, -0.14], [0, 2.93, 0], [-0.09, 0, 3.45]]}, {"site": "O1", "mean": -2.2, "tensor": [[-2.28, 0, 0], [0, -2.28, 0], [0, 0, -2.03]]}, {"site": "O2", "mean": -2.18, "tensor": [[-2.29, 0, 0], [0, -2.29, 0], [0, 0, -1.97]]}, {"site": "O3", "mean": -2.31, "tensor": [[-2.22, 0, -0.16], [0, -2.29, 0], [-0.12, 0, -2.41]]}, {"site": "O4", "mean": -2.29, "tensor": [[-2.2, 0, -0.15], [0, -2.16, 0], [-0.1, 0, -2.51]]}]}, "structure": {"cell": {"a": 6.052, "c": 11.623}, "sites": [["Y", "2a", 0, 0, 0], ["Y", "4b", "1/3", "2/3", 0.0408], ["Ga", "6c", 0.3343, 0, 0.2743], ["O", "2a", 0, 0, 0.2957], ["O", "4b", "1/3", "2/3", 0.2566], ["O", "6c", 0.3071, 0, 0.1124], ["O", "6c", 0.3591, 0, 0.4353]], "relaxed_in": "r²SCAN", "starting_structure": "a calculated one from the Materials Project"}, "ground_state": {"method": "r²SCAN", "program": "dft", "energy_above_hull_meV_per_atom": 38, "magnetic_order": "none"}, "notes_on_the_results": {"notes": ["The remaining notes are on the crystal's structure and ground state.", "Another structure of this formula, one built by analogy in space group Pnma, lies 7 meV per atom below the crystal."]}, "run_times": {"this_property": ["HSE06 single point (30 atoms, 18 k-points): 45 s on 16 vCPUs (AMD EPYC).", "HSE06 DFPT permittivity and Born charges with their ground state (30 atoms, 18 k-points): 7.8 min on 16 vCPUs (Intel Xeon).", "Together these used 2.3 vCPU-hours."]}}